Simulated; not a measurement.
{"formula": "TlGaSe2", "space_group": "C2/c", "property": "relaxed structure and ground state", "method": {"name": "optB88-vdW", "program": "VASP 6.6.1", "in_general": "The crystal is relaxed with density functional theory in VASP, a plane-wave PAW code, using optB88-vdW, a nonlocal van der Waals functional, with spin. DFT starts from a learned potential's guess (PET-MAD or PET-OMat) where that lies near the starting structure, and from the starting structure too where the guess goes far. A few collinear magnetic orders are tried wherever a moment survives, and the relaxation keeps the starting symmetry unless such an order lowers it. All this is at 0 K, for perfectly ordered crystals, without zero-point energy, spin–orbit coupling or a Hubbard U. VASP gives the energies, forces and stresses, and our own optimiser moves the atoms and the cell, with the stress corrected for the finite cutoff.", "caveats": ["Spin–orbit coupling, which is left out, may narrow this gap. In our tests on 202 insulators with thallium, pooled over methods from PBE and r²SCAN to hybrids and G₀W₀, it took 0.15 eV off the gap in the median, and up to 1.0."]}, "structure": {"cell": {"a": 10.902, "b": 10.904, "c": 15.822, "beta": 102.13}, "sites": [["Tl", "8f", 0.058, 0.2162, 0.3935], ["Tl", "8f", 0.2159, 0.4483, 0.1192], ["Ga", "8f", 0.0971, 0.1756, 0.6624], ["Ga", "8f", 0.1505, 0.4228, 0.8414], ["Se", "4e", 0, 0.4419, 0.25], ["Se", "4e", 0, 0.9655, 0.25], ["Se", "8f", 0.0594, 0.2939, 0.9375], ["Se", "8f", 0.2005, 0.0577, 0.5651], ["Se", "8f", 0.2375, 0.2017, 0.2463]], "relaxed_in": "optB88-vdW", "starting_structure": "a measured one from the Crystallography Open Database", "before_relaxation": {"space_group": "C2/c", "cell": {"a": 10.779, "b": 10.776, "c": 15.663, "beta": 99.99}, "sites": [["Tl", "8f", 0.0353, 0.1891, 0.386], ["Tl", "8f", 0.2156, 0.4377, 0.1136], ["Ga", "8f", 0.1, 0.191, 0.662], ["Ga", "8f", 0.145, 0.438, 0.839], ["Se", "4e", 0, 0.426, 0.25], ["Se", "4e", 0, 0.946, 0.25], ["Se", "8f", 0.048, 0.312, 0.938], ["Se", "8f", 0.207, 0.062, 0.571], ["Se", "8f", 0.238, 0.19, 0.248]]}}, "values": {"volume_Å3_per_atom": 28.73, "density_g_per_cm3": 6.24, "formation_energy_eV_per_atom": -0.575, "band_gap_eV": 1.2, "least_direct_gap_eV": 1.2, "magnetic_order": "none"}, "measured": ["Measured at an unlisted temperature: a = 10.779 Å, b = 10.776 Å, c = 15.663 Å and β = 99.99° (Johnsen et al., Chemistry of Materials, 2011; COD 4000782). The relaxed volume is 2.6% larger. In the measured cell, the relaxed fractional coordinates put the farthest atom 0.39 Å from its measured place."], "notes_on_the_results": {"notes": ["Relaxed TlGaSe₂: space group C2/c, 32 atoms in the primitive cell, 28.73 Å³ per atom, 6.24 g/cm³", "Neighbours: Tl1 has 7 Se at 3.31 to 3.57 Å [1 more Se at 4.25 Å]. Tl2 has 7 Se at 3.34 to 3.83 Å [1 more Se at 4.07 Å]. Ga1 and Ga2 have 4 Se at 2.43 to 2.46 Å [GaSe₄ tetrahedron, angles 103 to 115°]. Se1, Se2 and Se5 have 2 Ga at 2.44 to 2.46 Å (102 to 106° apart) and 4 Tl at 3.32 to 3.52 Å. Se3 and Se4 have 2 Ga at 2.43 to 2.45 Å (103 to 106° apart) and 3 Tl at 3.31 to 3.83 Å. The shortest Ga–Ga distance is 3.81 Å, Tl–Tl 3.85 Å and Tl–Ga 3.87 Å.", "DFT ends in this structure both from the starting structure and from a learned potential's guess.", "Formation energy: −0.575 eV per atom, from hcp Tl (space group P6_3/mmc), α-Ga (space group Cmce) and trigonal Se (space group P3_121).", "Magnetism: no moments survive from a start with parallel spins.", "Band gap (optB88-vdW): 1.20 eV, direct, at Γ. Spin–orbit coupling, which is left out, may narrow this gap. In our tests on 202 insulators with thallium, pooled over methods from PBE and r²SCAN to hybrids and G₀W₀, it took 0.15 eV off the gap in the median, and up to 1.0."]}, "run_times": {"this_calculation": ["The learned potential PET-MAD, first guess at the structure, which DFT may not use (32 atoms): 17 s on 4 vCPUs (Intel Xeon).", "VASP, optB88-vdW single point, 2 runs (32 atoms, 9 k-points, spin-polarised, light settings): 89 s to 2.5 min each on 32 vCPUs (AMD EPYC).", "The learned potential PET-OMat, finite-difference Hessian to precondition DFT's relaxation, 4 runs (32 atoms): 9 to 13 s each on 4 vCPUs, summing to 45 s.", "VASP, optB88-vdW relaxation, 4 runs (32 atoms): from 14 min (24 k-points, 3 steps) to 19 min (4 k-points, 12 steps) on 32 vCPUs, summing to 67 min.", "VASP, optB88-vdW single point with band energies (32 atoms, 16 k-points, bands at 56 k-points): 17 min on 32 vCPUs (AMD EPYC).", "Together these used 47 vCPU-hours."]}}